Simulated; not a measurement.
{"material": "NiAl(110) on MoSi₂(110) (molybdenum disilicide structure)", "family": "metal films on silicides and a germanide", "design": {"metal": "NiAl(110)", "substrate": "MoSi2(110)"}, "interface": "NiAl(110) on MoSi₂(110) (molybdenum disilicide structure)", "metal_structure": "caesium chloride", "model": "A clean film on a clean face, at 0 K. It is strained to a common cell with at least six of its atoms to a layer, and never to a smaller one or a multiple of that, even where the two lattices match, so it usually meets the face at many different sites. The work of adhesion is the work to part them, or twice the metal's surface energy if that is less. The contact angle follows from it by the Young–Dupré equation.", "method": "r²SCAN+rVV10 with PAW at 450 eV, in the DFT code. The learned potential PET-MAD searched for the face's reconstruction and the film's placing, and DFT relaxed the lowest that it found, with the ceramic's lower half held and the film's outer layers rigid. There is no dipole correction. Each material's crystal and surface energy, and an insulator's band edges, were calculated once beforehand, and aren't among this design's timed runs.", "check_against_measurements": {"summary": "No measurement of wetting was found for these crystals, so the values are unchecked. On insulating oxides and halides, the same method's changes were 0.73 J/m² off, against 0.84 for predicting none.", "properties": {}}, "warnings": ["The film is perfectly ordered, and none of its elements is let gather at a face. Its contact angle is only formal."], "work_of_adhesion_J_per_m2": 3.39, "work_to_part_J_per_m2": 3.39, "work_to_part_before_sides_relax_J_per_m2": 4.03, "work_to_part_by_PET_MAD_J_per_m2": 2.78, "given_back_as_sides_relax_J_per_m2": {"film": 0.59, "ceramic": 0.05}, "contact_angle_degrees": 46, "metal_surface_energy_J_per_m2": 2.0, "ceramic_surface_energy_mean_of_both_faces_J_per_m2": 2.56, "first_layer_above_highest_ceramic_atom_angstrom": 2.16, "first_layer_to_nearest_ceramic_atom": {"Al–Mo": {"least_angstrom": 2.52, "mean_angstrom": 2.74, "film_atoms": 8, "film_atoms_near_the_least": 5, "near_means_within_angstrom": 0.35}, "Al–Si": {"least_angstrom": 2.66, "mean_angstrom": 2.94, "film_atoms": 8, "film_atoms_near_the_least": 5, "near_means_within_angstrom": 0.35}, "Ni–Mo": {"least_angstrom": 2.93, "mean_angstrom": 2.95, "film_atoms": 8, "film_atoms_near_the_least": 8, "near_means_within_angstrom": 0.35}, "Ni–Si": {"least_angstrom": 2.26, "mean_angstrom": 2.29, "film_atoms": 8, "film_atoms_near_the_least": 8, "near_means_within_angstrom": 0.35}}, "in_the_top_angstrom_of_a_cell_of_the_bare_face": "2 Si and 1 Mo", "area_angstrom2": 88.3, "film_principal_strains": [-0.0128, -0.0317], "angle_as_laid_between_film_shortest_in_plane_bond_and_face_shortest_repeat_degrees": 5.8, "k_mesh": [4, 2, 1], "crystals": ["MoSi₂ is indexed in I4/mmm, with a = 3.197 Å, c = 7.811 Å, as DFT relaxed it. It started from the Crystallography Open Database's entry 1010282, which PET-MAD relaxed first.", "NiAl is indexed in Pm-3m, with a = 2.857 Å, as DFT relaxed it. It started from the Crystallography Open Database's entry 9008802, which PET-MAD relaxed first."], "structure_relaxed_by_PET_MAD": {"cell_angstrom": [[-6.777, 3.913, 0.0], [-9.009, -7.826, 0.0], [0.0, 0.0, 26.157]], "elements": ["Mo", "Mo", "Mo", "Mo", "Mo", "Si", "Si", "Si", "Si", "Si", "Si", "Si", "Si", "Si", "Si", "Mo", "Mo", "Mo", "Mo", "Mo", "Si", "Si", "Si", "Si", "Si", "Si", "Si", "Si", "Si", "Si", "Mo", "Mo", "Mo", "Mo", "Mo", "Si", "Si", "Si", "Si", "Si", "Si", "Si", "Si", "Si", "Si", "Mo", "Mo", "Mo", "Mo", "Mo", "Si", "Si", "Si", "Si", "Si", "Si", "Si", "Si", "Si", "Si", "Al", "Al", "Al", "Al", "Al", "Al", "Al", "Al", "Ni", "Ni", "Ni", "Ni", "Ni", "Ni", "Ni", "Ni", "Al", "Al", "Al", "Al", "Al", "Al", "Al", "Al", "Ni", "Ni", "Ni", "Ni", "Ni", "Ni", "Ni", "Ni", "Al", "Al", "Al", "Al", "Al", "Al", "Al", "Al", "Ni", "Ni", "Ni", "Ni", "Ni", "Ni", "Ni", "Ni", "Al", "Al", "Al", "Al", "Al", "Al", "Al", "Al", "Ni", "Ni", "Ni", "Ni", "Ni", "Ni", "Ni", "Ni"], "positions_angstrom": [[-7.891, -1.957, 5.577], [-5.643, 1.956, 5.577], [-3.378, -1.957, 5.577], [-10.139, -5.869, 5.577], [-12.404, -1.957, 5.577], [-5.623, -0.643, 5.5], [-12.384, -4.556, 5.5], [-1.111, -0.643, 5.5], [-7.872, -4.556, 5.5], [-10.136, -0.643, 5.5], [-10.161, -3.268, 5.5], [-7.913, 0.644, 5.5], [-5.649, -3.268, 5.5], [-3.401, 0.644, 5.5], [-14.674, -3.268, 5.5], [-11.273, -3.913, 7.746], [-9.025, -0.0, 7.746], [-6.761, -3.913, 7.746], [-4.513, -0.0, 7.746], [0.0, 0.0, 7.746], [-9.007, -2.601, 7.746], [-6.759, 1.312, 7.746], [-4.494, -2.601, 7.746], [-11.255, -6.514, 7.746], [-13.519, -2.601, 7.746], [-6.779, -1.312, 7.746], [-4.531, 2.601, 7.746], [-2.266, -1.312, 7.746], [-9.027, -5.225, 7.746], [-11.292, -1.312, 7.746], [-7.896, -1.952, 10.017], [-5.645, 1.953, 10.017], [-3.383, -1.956, 10.032], [-10.143, -5.866, 10.01], [-12.41, -1.958, 10.01], [-5.63, -0.644, 10.01], [-12.384, -4.553, 10.004], [-1.118, -0.647, 10.007], [-7.877, -4.558, 10.002], [-10.14, -0.642, 9.991], [-10.164, -3.268, 10.006], [-7.909, 0.647, 10.013], [-5.643, -3.264, 10.011], [-3.399, 0.644, 9.992], [-14.671, -3.264, 10.003], [-11.276, -3.912, 12.237], [-9.044, -0.026, 12.221], [-6.772, -3.941, 12.196], [-4.5, 0.026, 12.22], [-6.773, 3.941, 12.195], [-9.024, -2.572, 12.204], [-6.789, 1.296, 12.276], [-4.534, -2.588, 12.281], [-11.256, -6.563, 12.218], [-13.519, -2.596, 12.271], [-6.749, -1.292, 12.278], [-4.514, 2.574, 12.205], [-2.226, -1.321, 12.28], [-9.03, -5.228, 12.274], [-11.292, -1.258, 12.22], [-8.441, 1.0, 14.567], [-11.871, 2.912, 14.568], [-13.277, 0.456, 14.694], [-9.896, -1.522, 14.526], [-14.66, -1.955, 14.586], [-18.05, -0.001, 14.778], [-16.044, -4.37, 14.694], [-19.425, -2.392, 14.526], [-9.47, 3.25, 14.481], [-5.986, 1.28, 14.476], [-14.327, 2.631, 14.476], [-10.842, 0.661, 14.482], [-15.697, 0.157, 14.147], [-12.304, -1.776, 14.234], [-17.017, -2.134, 14.232], [-13.625, -4.069, 14.147], [-10.154, 1.953, 16.557], [-13.543, 3.91, 16.552], [-14.968, 1.438, 16.564], [-11.567, -0.515, 16.559], [-16.341, -0.98, 16.547], [-12.975, -2.939, 16.55], [-17.751, -3.405, 16.561], [-14.348, -5.358, 16.563], [-7.752, 2.198, 16.568], [-11.135, 4.179, 16.586], [-12.555, 1.71, 16.566], [-9.172, -0.274, 16.587], [-13.962, -0.767, 16.668], [-10.572, -2.686, 16.663], [-15.353, -3.153, 16.667], [-18.743, -1.233, 16.665], [-8.459, 0.974, 18.636], [-11.847, 2.93, 18.636], [-13.252, 0.485, 18.636], [-9.864, -1.472, 18.636], [-14.658, -1.961, 18.636], [-18.046, -0.004, 18.636], [-16.063, -4.406, 18.636], [-19.451, -2.45, 18.636], [-9.451, 3.175, 18.636], [-6.062, 1.218, 18.636], [-14.244, 2.686, 18.636], [-10.856, 0.729, 18.636], [-15.649, 0.24, 18.636], [-12.261, -1.716, 18.636], [-17.054, -2.205, 18.636], [-13.666, -4.162, 18.636], [-10.153, 1.952, 20.657], [-13.542, 3.909, 20.657], [-14.947, 1.463, 20.657], [-11.558, -0.493, 20.657], [-16.352, -0.982, 20.657], [-12.963, -2.939, 20.657], [-17.757, -3.428, 20.657], [-14.368, -5.384, 20.657], [-7.756, 2.197, 20.657], [-11.145, 4.153, 20.657], [-12.55, 1.708, 20.657], [-9.161, -0.249, 20.657], [-13.955, -0.738, 20.657], [-10.566, -2.694, 20.657], [-15.36, -3.183, 20.657], [-18.749, -1.227, 20.657]]}, "structure_relaxed_by_DFT": {"cell_angstrom": [[-6.777, 3.913, 0.0], [-9.009, -7.826, 0.0], [0.0, 0.0, 26.157]], "elements": ["Mo", "Mo", "Mo", "Mo", "Mo", "Si", "Si", "Si", "Si", "Si", "Si", "Si", "Si", "Si", "Si", "Mo", "Mo", "Mo", "Mo", "Mo", "Si", "Si", "Si", "Si", "Si", "Si", "Si", "Si", "Si", "Si", "Mo", "Mo", "Mo", "Mo", "Mo", "Si", "Si", "Si", "Si", "Si", "Si", "Si", "Si", "Si", "Si", "Mo", "Mo", "Mo", "Mo", "Mo", "Si", "Si", "Si", "Si", "Si", "Si", "Si", "Si", "Si", "Si", "Al", "Al", "Al", "Al", "Al", "Al", "Al", "Al", "Ni", "Ni", "Ni", "Ni", "Ni", "Ni", "Ni", "Ni", "Al", "Al", "Al", "Al", "Al", "Al", "Al", "Al", "Ni", "Ni", "Ni", "Ni", "Ni", "Ni", "Ni", "Ni", "Al", "Al", "Al", "Al", "Al", "Al", "Al", "Al", "Ni", "Ni", "Ni", "Ni", "Ni", "Ni", "Ni", "Ni", "Al", "Al", "Al", "Al", "Al", "Al", "Al", "Al", "Ni", "Ni", "Ni", "Ni", "Ni", "Ni", "Ni", "Ni"], "positions_angstrom": [[-7.891, -1.957, 5.577], [-5.643, 1.956, 5.577], [-3.378, -1.957, 5.577], [-10.139, -5.869, 5.577], [-12.404, -1.957, 5.577], [-5.623, -0.643, 5.5], [-12.384, -4.556, 5.5], [-1.111, -0.643, 5.5], [-7.872, -4.556, 5.5], [-10.136, -0.643, 5.5], [-10.161, -3.268, 5.5], [-7.913, 0.644, 5.5], [-5.649, -3.268, 5.5], [-3.401, 0.644, 5.5], [-14.674, -3.268, 5.5], [-11.273, -3.913, 7.746], [-9.025, 0.0, 7.746], [-6.761, -3.913, 7.746], [-4.513, 0.0, 7.746], [0.0, 0.0, 7.746], [-9.007, -2.601, 7.746], [-6.759, 1.312, 7.746], [-4.494, -2.601, 7.746], [-11.255, -6.514, 7.746], [-13.519, -2.601, 7.746], [-6.779, -1.312, 7.746], [-4.531, 2.601, 7.746], [-2.266, -1.312, 7.746], [-9.027, -5.225, 7.746], [-11.292, -1.312, 7.746], [-7.896, -1.952, 10.004], [-5.64, 1.952, 10.004], [-3.38, -1.957, 10.013], [-10.14, -5.862, 9.986], [-12.405, -1.965, 9.986], [-5.629, -0.644, 10.015], [-12.387, -4.564, 10.03], [-1.115, -0.653, 10.016], [-7.891, -4.564, 10.005], [-10.152, -0.642, 9.991], [-10.159, -3.263, 10.03], [-7.909, 0.643, 10.015], [-5.646, -3.261, 10.016], [-3.385, 0.64, 9.991], [-14.655, -3.263, 10.005], [-11.272, -3.913, 12.265], [-9.04, -0.027, 12.201], [-6.774, -3.953, 12.176], [-4.496, 0.025, 12.201], [-6.762, 3.951, 12.176], [-9.003, -2.564, 12.244], [-6.79, 1.298, 12.286], [-4.539, -2.594, 12.299], [-11.246, -6.576, 12.226], [-13.513, -2.604, 12.269], [-6.746, -1.298, 12.286], [-4.532, 2.562, 12.244], [-2.219, -1.32, 12.298], [-9.031, -5.223, 12.269], [-11.299, -1.25, 12.227], [-8.402, 0.988, 14.535], [-11.91, 2.922, 14.535], [-13.261, 0.438, 14.668], [-9.931, -1.53, 14.517], [-14.66, -1.958, 14.577], [-18.049, -0.002, 14.786], [-16.06, -4.354, 14.668], [-19.391, -2.386, 14.518], [-9.498, 3.236, 14.464], [-5.933, 1.337, 14.422], [-14.381, 2.572, 14.42], [-10.813, 0.675, 14.464], [-15.698, 0.159, 14.163], [-12.316, -1.806, 14.198], [-17.006, -2.11, 14.198], [-13.623, -4.074, 14.163], [-10.155, 1.955, 16.531], [-13.544, 3.911, 16.506], [-14.967, 1.435, 16.533], [-11.566, -0.513, 16.534], [-16.339, -0.983, 16.524], [-12.98, -2.934, 16.525], [-17.754, -3.404, 16.534], [-14.352, -5.351, 16.533], [-7.759, 2.195, 16.546], [-11.143, 4.178, 16.575], [-12.55, 1.714, 16.546], [-9.168, -0.27, 16.575], [-13.957, -0.756, 16.674], [-10.572, -2.686, 16.678], [-15.361, -3.161, 16.674], [-18.747, -1.232, 16.679], [-8.461, 0.976, 18.619], [-11.849, 2.932, 18.619], [-13.254, 0.487, 18.619], [-9.866, -1.469, 18.619], [-14.659, -1.958, 18.619], [-18.048, -0.002, 18.619], [-16.064, -4.404, 18.619], [-19.453, -2.448, 18.619], [-9.452, 3.177, 18.619], [-6.064, 1.221, 18.619], [-14.246, 2.688, 18.619], [-10.857, 0.732, 18.619], [-15.651, 0.242, 18.619], [-12.262, -1.714, 18.619], [-17.056, -2.203, 18.619], [-13.668, -4.159, 18.619], [-10.155, 1.954, 20.639], [-13.544, 3.911, 20.639], [-14.948, 1.465, 20.639], [-11.56, -0.491, 20.639], [-16.354, -0.98, 20.639], [-12.965, -2.937, 20.639], [-17.759, -3.426, 20.639], [-14.37, -5.382, 20.639], [-7.758, 2.199, 20.639], [-11.147, 4.155, 20.639], [-12.552, 1.71, 20.639], [-9.163, -0.247, 20.639], [-13.957, -0.736, 20.639], [-10.568, -2.692, 20.639], [-15.362, -3.181, 20.639], [-18.75, -1.225, 20.639]]}, "run_times": ["search of a film's placings with PET-MAD (124 atoms): 71 s on 16 vCPUs (AMD EPYC).", "r²SCAN+rVV10 relaxation of a slab, 5 runs (60 to 124 atoms): 51 to 521 s each on 16 vCPUs (AMD EPYC, Intel Xeon)."]}